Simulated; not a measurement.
{"formula": "C6H14Cl2N8Sn", "space_group": "P2_1/c", "property": "band gap", "method": {"name": "HSE06, without phonons or spin–orbit coupling, but for the values that name the coupling", "program": "dft", "known_error": "In our tests on crystals of molecules or rare-gas atoms, HSE06's gap was 2 to 4.6 eV narrower than our G₀W₀'s and 3.8 narrower than one measured band gap, though 0.3 above one edge of absorption."}, "notes": ["HSE06's band edges were sought on its k-mesh, at points where the ground state's bands lie at or near their edges, and where its own levels pointed to a narrower gap. So a place that symmetry doesn't fix is usually taken from those bands, and is only rough.", "The change that spin–orbit coupling makes to the gap is from HSE06 made self-consistent with it.", "Coordinates of k are in the reciprocal axes of the conventional cell."], "structure": {"cell": {"a": 8.705, "b": 7.474, "c": 10.888, "beta": 112.2}, "sites": [["Sn", "2a", 0, 0, 0], ["C", "4e", 0.0222, 0.219, 0.4852], ["C", "4e", 0.2399, 0.0146, 0.8273], ["C", "4e", 0.4296, 0.6854, 0.4145], ["N", "4e", 0.2274, 0.5435, 0.437], ["N", "4e", 0.3484, 0.6697, 0.4933], ["N", "4e", 0.3656, 0.5718, 0.3096], ["N", "4e", 0.415, 0.5425, 0.2032], ["H", "4e", -0.0139, 0.1813, 0.3815], ["H", "4e", 0.058, 0.6543, 0.9717], ["H", "4e", 0.151, 0.1811, 0.54], ["H", "4e", 0.1657, 0.1171, 0.7618], ["H", "4e", 0.3808, 0.6514, 0.1412], ["H", "4e", 0.4583, 0.0341, 0.2598], ["H", "4e", 0.468, 0.2253, 0.5731], ["Cl", "4e", 0.1904, 0.0165, 0.249]], "relaxed_in": "r²SCAN+rVV10", "starting_structure": "a measured one from the Crystallography Open Database"}, "values": {"band_gap_eV": 5.82, "gap_type": "indirect", "valence_top_at": "zone-boundary point k = (0, 0.5, 0.5)", "conduction_bottom_at": "Γ", "least_direct_gap_eV": 5.89, "least_direct_gap_at": "near k = (0, 0.29, 0.08)", "band_gap_with_spin_orbit_eV": 5.82, "least_direct_gap_with_spin_orbit_eV": 5.89}, "ground_state": {"method": "r²SCAN+rVV10", "program": "dft", "energy_above_hull_meV_per_atom": 267, "band_gap_eV": 4.87, "band_gap_with_spin_orbit_eV": 4.86, "magnetic_order": "none"}, "notes_on_the_results": {"notes": ["The remaining notes are on the crystal's structure and ground state.", "Its volume ends 6% smaller than in the measured structure from which it began. The calculation leaves out thermal and zero-point expansion."]}, "run_times": {"this_property": ["HSE06 single point with band energies (62 atoms, 12 k-points, bands at 7 k-points): 40 s on 32 vCPUs (Intel Xeon).", "HSE06 single point with band energies (62 atoms, 9 k-points, bands at 2 k-points): 18 s on 16 vCPUs (AMD EPYC).", "HSE06+SOC single point with band energies (62 atoms, 9 k-points, bands at 2 k-points): 5.2 min on 32 vCPUs (Intel Xeon).", "Together these used 3.2 vCPU-hours."]}}